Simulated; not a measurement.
{"formula": "VW3Cr2", "space_group": "P4/mmm", "property": "Bader charges", "method": {"name": "r²SCAN, with Bader's analysis of the density", "program": "our DFT code", "known_error": "In our tests on over 100 crystals, our DFT code's and VASP's mean charges of an element differed by 0.01 e in the median, and by about 0.3 e at most, in perchlorates, where our DFT code's match a calculation with all the electrons."}, "notes": ["Sites are numbered by element in the order of the structure's list, and are given only where an element's atoms differ by 0.05 e or more.", "A Bader charge is not an oxidation state: in a salt it's usually smaller, and in an alloy it also counts how the atoms share the space.", "Our own script averages the atoms' charges, and gives any maximum of the density on a bond between two like atoms of a non-metal or metalloid to those atoms.", "Electrons between the atoms, as in an electride, count as an atom's unless the density has a maximum there.", "The values leave out spin–orbit coupling.", "The remaining notes are on the crystal's structure and ground state.", "r²SCAN puts the magnetic metals Cr, Fe and Co too low in energy beside many of their compounds, so one that has been made can seem unstable, most of all where that element is among its competing phases."], "values": {"mean_charges_e": {"V": 0.77, "W": -0.41, "Cr": 0.24}, "charges_of_unlike_sites_e": {"W1": -0.27, "W2": -0.49}, "mean_basin_volumes_Å3": {"V": 9.9, "W": 17.3, "Cr": 10.8}}, "structure": {"cell": {"a": 3.027, "c": 9.11}, "sites": [["V", "1a", 0, 0, 0], ["W", "1d", 0.5, 0.5, 0.5], ["W", "2h", 0.5, 0.5, 0.1707], ["Cr", "2g", 0, 0, 0.3351]], "relaxed_in": "r²SCAN", "starting_structure": "a calculated one from the Alexandria database"}, "ground_state": {"method": "r²SCAN", "program": "our DFT code", "energy_above_hull_meV_per_atom": 119, "magnetic_order": "none"}, "run_times": {"this_property": ["Our DFT code, r²SCAN single point with Bader charges (6 atoms, 1,024 k-points): 23 s on 4 vCPUs (AMD EPYC)."]}}